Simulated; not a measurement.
{"formula": "La2Mg3Cu2", "space_group": "C2/m", "property": "plasma frequency and Fermi velocity", "method": {"name": "r²SCAN", "program": "The DFT code and BoltzTraP2 26.3.1", "known_error": "In our tests on 28 metals, its plasma frequencies missed the measured ones by 13% in the median and were mostly too high, most of all in the magnets Fe and FeSn, at 1.7 and 2.6 times the measured."}, "notes": ["BoltzTraP2 interpolated the bands from 2731 irreducible k-points. The sums over the Fermi surface are at 300 K, without spin–orbit coupling. The plasma frequency is Drude's, unscreened. All electrons are taken to have one mean free path λ, which isn't calculated. Correlations that make electrons heavier are left out."], "structure": {"cell": {"a": 9.672, "b": 4.648, "c": 7.417, "beta": 92.72}, "sites": [["La", "4i", 0.3617, 0, 0.6497], ["Mg", "2a", 0, 0, 0], ["Mg", "4i", 0.3289, 0, 0.1367], ["Cu", "4i", 0.0626, 0, 0.6494]], "relaxed_in": "r²SCAN", "starting_structure": "a calculated one from the Alexandria database"}, "values": {"plasma_frequency_eV": 2.97, "rms_fermi_velocity_1e5_m_per_s": 3.98, "resistivity_times_mean_free_path_1e-16_ohm_m2": 23.7, "lowest_plasma_frequency_eV": 2.73, "highest_plasma_frequency_eV": 3.14, "resistivity_times_mean_free_path_along_best_axis_1e-16_ohm_m2": 21.7, "resistivity_times_mean_free_path_along_worst_axis_1e-16_ohm_m2": 26.6}, "ground_state": {"method": "r²SCAN", "program": "dft", "energy_above_hull_meV_per_atom": 29, "magnetic_order": "none"}, "notes_on_the_results": {"notes": ["The plasma frequency is 3.14 eV along b, 3.04 at 25° from the normal to the ab plane and 2.73 at 11° from [10−1], with a root mean square of 2.97. On their own k-mesh, these sums have 0.51 states per eV and atom at the Fermi level.", "The resistivity times λ is 21.7 × 10⁻¹⁶ Ω m² along b, 23.2 at 18° from the normal to the ab plane and 26.6 at 18° from a, with a harmonic mean of 23.7."]}, "run_times": {"this_property": ["r²SCAN single point with band energies, 8 runs (7 atoms, 288 k-points): from 9 s (bands at 113 k-points) to 21 s (bands at 852 k-points) on 16 vCPUs (AMD EPYC), summing to 2.0 min.", "BoltzTraP2, band interpolation and Boltzmann transport, 4 runs (7 atoms, 5 bands): from 3 s (113 irreducible k-points) to 44 s (2,731 irreducible k-points) on 4 vCPUs (AMD EPYC), summing to 57 s.", "Together these used 36 vCPU-minutes."]}}